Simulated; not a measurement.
{"formula": "MgI2·2H2O", "space_group": "C2/m", "property": "effective masses", "method": {"name": "r²SCAN+rVV10 without spin–orbit coupling or phonons, as the bare bands' conductivity masses, averaged over each edge's carriers at 300 K", "program": "The DFT code and BoltzTraP2 26.3.1", "known_error": "In our tests against HSE06 with spin–orbit coupling, r²SCAN's mean masses were 8% off for the electrons of 12 semiconductors and 13% off for the holes of nine, which were mostly too light."}, "notes": ["A carrier's mass is the harmonic mean over directions.", "The distance to the next band is the least at one k-point, among the states within 0.1 eV of the edge.", "Spin–orbit coupling on its heavy atoms can change the masses markedly.", "Coordinates of k are in the reciprocal axes of the conventional cell.", "The remaining notes are on the crystal's structure and ground state.", "The gap in r²SCAN+rVV10 is typically 20 to 30% too narrow, by our tests.", "With spin–orbit coupling a gap in r²SCAN+rVV10 is usually too narrow, so it needn't be nearer the real one than the gap without."], "caution": "Some of these results are doubtful; see the notes after them.", "values": {"electron_mass_mₑ": 0.31, "electron_masses_by_direction_mₑ": {"at 22° from [101]": 0.28, "along b": 0.32, "at 15° from [10−1]": 0.34}, "electron_density_of_states_mass_mₑ": 0.31, "effective_density_of_conduction_states_at_300_K_per_cm3": 4.3e+18, "conduction_bottom_at": "Γ", "distance_to_the_next_conduction_band_eV": 0.77, "hole_mass_mₑ": 1.3, "hole_masses_by_direction_mₑ": {"at 10° from c": 0.65, "at 10° from the normal to the bc plane": 1.3, "along b": 24}, "hole_density_of_states_mass_mₑ": 2.7, "effective_density_of_valence_states_at_300_K_per_cm3": 1.1e+20, "valence_top_at": "zone-boundary point k = (0, 1, 0)", "distance_to_the_next_valence_band_eV": 0.07}, "structure": {"cell": {"a": 8.305, "b": 9.062, "c": 4.188, "beta": 100.15}, "sites": [["Mg", "2a", 0, 0, 0], ["O", "4g", 0, 0.2216, 0], ["H", "8j", 0.075, 0.2857, 0.1424], ["I", "4i", 0.2539, 0, 0.5719]], "relaxed_in": "r²SCAN+rVV10", "starting_structure": "a calculated one, made by putting other elements into a structure from the Materials Project or the Crystallography Open Database and relaxing it with the learned potential PET-OMat"}, "ground_state": {"method": "r²SCAN+rVV10", "program": "dft", "energy_above_hull_meV_per_atom": 0, "magnetic_order": "none"}, "notes_on_the_results": {"notes": ["With spin–orbit coupling the valence top is at Γ, so the holes' masses may differ from these."]}, "run_times": {"this_property": ["r²SCAN+rVV10 single point with band energies, 5 runs (9 atoms, 75 k-points): from 6 s (bands at 109 k-points) to 8 s (bands at 320 k-points) on 16 vCPUs (AMD EPYC), summing to 37 s.", "r²SCAN+rVV10 single point with band energies (9 atoms, 75 k-points, bands at 1 k-point): 7 s on 4 vCPUs (AMD EPYC).", "BoltzTraP2, band interpolation and Boltzmann transport (9 atoms, 5 bands, 630 irreducible k-points): 8 s on 4 vCPUs (Intel Xeon).", "Together these used 11 vCPU-minutes."]}}